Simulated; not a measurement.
{"formula": "La2YC6", "space_group": "C2/m", "property": "relaxed structure and formation energy", "method": {"name": "r²SCAN", "program": "dft", "known_error": "On alloys and other crystals with few anions or none in our tests, it missed measured formation enthalpies by 0.05 eV per atom and volumes by 1.5% on average. Its competing phases and elements may have used any of our builds. Put on one zero, their energies agreed within 0.13 meV per atom in nine of ten, but about one magnetic run in fifty ended in another state."}, "notes": ["A learned potential took the relaxation's first steps, and DFT finished it. No distortion of lower symmetry was looked for, except any that an order of spins or orbitals brings, so the crystal may be unstable against one.", "The hull is built from a list of measured and predicted phases of these elements, in the same method. Most of those were relaxed by a learned potential and then loosely by DFT, which in a few left the potential's cell as it was.", "In our tests the cohesive energies of 22 transition metals missed by 0.4 eV per atom on average, and a compound carries its elements' errors in proportion.", "The states at the Fermi level are averaged over about 0.1 eV.", "A label such as C1 counts that element's sites, in the structure's order.", "Our list of phases has no other structure of this formula, so none was compared.", "The relaxed crystal is itself among the listed phases, one from the Materials Project."], "structure": {"cell": {"a": 7.567, "b": 3.84, "c": 10.025, "beta": 98.3}, "sites": [["La", "4i", 0.334, 0, 0.3272], ["Y", "2a", 0, 0, 0], ["C", "4i", 0.0654, 0, 0.4651], ["C", "4i", 0.2638, 0, 0.8818], ["C", "4i", 0.4009, 0, 0.8191]], "relaxed_in": "r²SCAN", "before_relaxation": {"source": "a calculated one from the Materials Project", "space_group": "C2/m", "cell": {"a": 7.536, "b": 3.829, "c": 10.111, "beta": 98.43}, "sites": [["La", "4i", 0.3346, 0, 0.3296], ["Y", "2a", 0, 0, 0], ["C", "4i", 0.0664, 0, 0.4654], ["C", "4i", 0.2637, 0, 0.8811], ["C", "4i", 0.4004, 0, 0.8169]]}}, "values": {"formation_energy_eV_per_atom": -0.328, "energy_above_hull_meV_per_atom": 28, "cohesive_energy_eV_per_atom": 6.74, "band_gap_eV": 0.0, "states_at_fermi_level_per_eV_per_atom": 0.3, "unenhanced_sommerfeld_coefficient_mJ_per_K2_per_mol_of_atoms": 0.72, "density_g_per_cm3": 5.06, "volume_Å3_per_atom": 16.01, "magnetic_order": "none", "dimensions_of_bonding": 3, "is_polar": false, "nearest_neighbours_Å": {"C–C": 1.29, "Y–C": 2.46, "La–C": 2.62}, "neighbours": {"La": "10 C at 2.62 to 2.87 Å, 3 La (2 at 3.84 and 1 at 3.97 Å) and 1 Y at 3.84 Å", "Y": "10 C (2 at 2.46, 4 at 2.67 and 4 at 2.77 Å), 2 Y at 3.84 Å and 2 La at 3.84 Å", "C1": "1 C at 1.29 Å and 5 La (1 at 2.62, 2 at 2.82 and 2 at 2.85 Å)", "C2": "1 C at 1.29 Å, 3 Y (1 at 2.46 and 2 at 2.77 Å) and 2 La at 2.86 Å", "C3": "1 C at 1.29 Å, 3 La (1 at 2.65 and 2 at 2.87 Å) and 2 Y at 2.67 Å"}, "lowest_mixture_of_other_formulas": [{"formula": "LaC2", "space_group": "C2/c", "share_of_atoms": 0.625, "formation_energy_eV_per_atom": -0.324, "structure_is_from": "Alexandria"}, {"formula": "Y4C7", "space_group": "P2_1/c", "share_of_atoms": 0.306, "formation_energy_eV_per_atom": -0.451, "structure_is_from": "the Materials Project"}, {"formula": "LaC4", "space_group": "C2/m", "share_of_atoms": 0.069, "formation_energy_eV_per_atom": -0.221, "structure_is_from": "our own calculations"}], "energy_above_that_mixture_meV_per_atom": 28}, "notes_on_the_results": {"notes": ["Through its 10 C, La shares faces with 3 La and 1 Y, and edges with 8 La and 4 Y. Through its 10 C, Y shares faces with 2 La and 2 Y, and edges with 8 La and 4 Y.", "The formation energy is relative to double hcp La, hcp Y (ferromagnetic in r²SCAN, unlike the real metal; the moments lower that metal by about 40 meV per Y atom) and graphite.", "The LaC₂ in the mixture lies 2 meV per atom below a measured form, which is in space group I4/mmm (COD 4124622).", "No lower state came from starting with parallel spins."]}, "run_times": {"relaxation_and_ground_state": ["r²SCAN single point, 4 runs (9 atoms): from 11 s (60 k-points, spin-polarised) to 19 s (225 k-points, spin-polarised, light settings) on 4 vCPUs (AMD EPYC), summing to 55 s.", "r²SCAN single point (9 atoms, 676 k-points): 9 s on 16 vCPUs (AMD EPYC).", "r²SCAN relaxation (9 atoms, 288 k-points, 5 steps): 12 s on 16 vCPUs (AMD EPYC).", "r²SCAN single point with band energies (9 atoms, 320 k-points, bands at 432 k-points): 11 s on 16 vCPUs (AMD EPYC).", "Together these used 12 vCPU-minutes."]}}